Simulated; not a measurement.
{"material": "amorphous SiO₂/largely crystalline HfO₂ with an oxide layer of In, at 10.9×10¹⁴ cations/cm²", "family": "thinner and thicker dipole layers between amorphous silica and largely crystalline hafnia", "design": {"dopant": "In", "codopant": null, "share": 50, "cations": 12}, "added_cations_1e14_per_cm2": {"In": 10.88}, "method": "Learned potentials made this structure. NEP89 quenched the two films, and PET-MAD relaxed them, and then, with every mass set to 25 u, melted the middle of the stack at 5000 K, held it at 3200 K for 4.5 ps, cooled it to 1400 K in 9 ps and then to 100 K, and relaxed it. r²SCAN at 500 eV (PAW, Γ point, dipole correction) then relaxed it for up to 12 steps, towards 0.12 eV/Å. Atoms tagged 0 stayed where the potentials put them, and those tagged 2 moved as one body. The undoped stacks' and crystalline oxides' values were calculated beforehand in the DFT code, with the same PAW files. A threshold shift is the vacuum step of a blank, which is the same stack with a layer of HfO₂, less this stack's. The blank's layer has as many cations as this one. What HSE06 adds to the blank is taken from a blank with eight. No cell was tested for whether bonds still join the silica to the hafnia.", "check_against_measurements": "At this dose the method failed its check. With La, Al and Y, mean shifts from the blank were 0.37 V off, where predicting no shift gives 0.29, though the three came out in the measured order. From the stack with no layer, which wasn't the check's zero, they were 0.20 V off. The measured values were interpolated or scaled from other doses, and the other elements and quantities are unchecked at this one. No measured shift was compared for In.", "limits": "There is no silicon channel, gate metal or fixed charge, and the layer was put at the interface by hand. The potentials have no explicit long-range electrostatics. PET-MAD's energies favour large dipoles more than r²SCAN's do, so it probably exaggerates differences between layers. The slab's free faces can set its gap. The melt's height is fixed by an assumed volume for each oxide, which the added thickness mostly repeats.", "note": "This is one small glass. Its step scatters from glass to glass by 0.6 to 1.2 V, depending on the layer, so only the mean of many is a prediction. A state's shares are as the DFT code divides it among the atoms, and another division would give other shares.", "zero_of_the_shifts": "The blank only adds HfO₂ to HfO₂, which should shift nothing, yet its vacuum step lies 0.41 ± 0.05 V from that of the stack with no layer, for an unknown cause. So the zero of these shifts is unsure by about that much, and those from the blank were mostly more negative than the measured ones. This layer's mean shift is negative from the blank and positive from the stack with no layer, so the calculation doesn't show which way it moves a threshold.", "threshold_shift_of_all_cells_V": {"mean": -0.212, "standard_error": 0.07, "cells": 126, "mean_from_the_stack_with_no_layer": 0.197}, "r2SCAN": {"vacuum_step_hafnia_less_silica_eV": -1.964, "slab_gap_eV": 2.536, "highest_filled_state_shares": {"Si": 0.02, "O": 0.96, "Hf": 0.0, "In": 0.02}, "lowest_empty_state_shares": {"Si": 0.01, "O": 0.57, "Hf": 0.07, "In": 0.34}, "threshold_shift_V": 0.38, "largest_force_left_eV_per_angstrom": 0.173, "dopants": {"In": {"effective_coordination_number": 4.52, "oxygen_bond_angstrom": 2.11, "share_of_its_oxygens_on_Si": 0.45, "share_of_its_oxygens_on_Hf": 0.62}}, "Si_O_Si_bridges": 38, "oxygens_on_one_Si": 20, "O_O_bonds": 0}, "structure_from_the_learned_potentials": {"cell_angstrom": [10.5, 10.5, 30.0], "elements": "Si Si O O O O O Si O O Si O O O Si O O O Si O O Si Si O O O O Si O O O O Si O Si O Si O Si O O O O O Si O Si Si Si O O Si Si O O O O O O Si O O O O O Si O Si Si O Si O O O O Hf O Hf Hf Hf O O O O O O Hf Hf Hf O O O Hf Hf Hf O O O O O Hf O O O O Hf Hf O O Hf O Hf O O O Hf Hf O O O Hf Hf O O Hf O Hf Hf O Hf O Hf O O O O O O O O O O O O In In O O O O In O In In O O O In O O In O In O O In O In In O O In O O", "tags": "000111010100000011001001000110110001111011011111100000000101101100010110222122122112112112122112112122221111222212121212121111222122111111112222111111111111111111111111111111", "positions_angstrom": [[7.484, 8.54, 6.063], [7.099, 0.85, 6.051], [1.597, 6.34, 5.72], [7.093, 9.093, 10.841], [5.781, 6.426, 11.385], [7.724, 1.18, 11.323], [4.735, 9.194, 8.729], [1.882, 7.566, 11.112], [6.748, 2.186, 5.185], [7.92, 3.207, 14.276], [2.865, 2.581, 6.188], [6.34, 3.605, 7.295], [8.898, 7.745, 6.11], [1.711, 3.65, 5.751], [1.023, 4.974, 6.362], [5.766, 0.5, 6.951], [8.383, 6.608, 10.465], [7.636, 4.912, 12.347], [5.43, 6.338, 5.826], [4.28, 2.982, 5.548], [5.748, 4.811, 14.177], [6.027, 9.98, 8.202], [9.657, 0.68, 7.882], [0.883, 7.315, 19.034], [5.428, 6.012, 7.441], [2.886, 7.628, 7.677], [1.308, 4.886, 7.964], [7.208, 5.663, 10.959], [1.511, 6.289, 10.143], [9.919, 5.189, 6.17], [6.362, 0.531, 9.356], [8.032, 5.756, 14.976], [6.574, 5.019, 8.078], [10.076, 2.051, 8.676], [5.82, 3.424, 5.755], [1.683, 3.082, 10.018], [6.569, 0.142, 10.899], [0.576, 7.983, 11.901], [1.958, 10.319, 14.744], [6.456, 7.503, 5.397], [3.814, 1.69, 10.222], [10.048, 4.539, 9.73], [7.07, 8.876, 7.611], [2.553, 0.233, 13.329], [7.372, 4.66, 13.938], [6.686, 4.766, 9.686], [8.608, 6.883, 15.98], [4.356, 3.97, 14.172], [9.256, 0.748, 10.951], [3.097, 2.569, 7.787], [2.08, 8.963, 5.591], [1.762, 10.338, 6.422], [2.645, 7.499, 6.073], [8.332, 1.097, 7.071], [2.472, 10.2, 7.865], [7.482, 9.965, 5.251], [10.321, 6.966, 8.121], [2.544, 8.686, 10.089], [4.007, 6.961, 5.383], [0.477, 5.728, 9.06], [0.324, 0.069, 14.999], [2.395, 1.121, 5.667], [9.387, 10.432, 9.424], [3.943, 4.306, 9.546], [0.201, 0.15, 6.751], [9.241, 6.435, 7.0], [7.943, 5.784, 7.691], [0.098, 2.999, 9.859], [3.154, 8.936, 8.599], [9.641, 10.165, 12.092], [3.172, 2.902, 9.372], [5.884, 4.93, 5.099], [5.582, 4.188, 22.885], [5.584, 7.689, 22.878], [8.109, 0.695, 23.079], [0.145, 7.852, 20.805], [8.106, 7.693, 23.076], [4.325, 0.688, 24.462], [3.909, 9.29, 18.22], [9.575, 4.191, 24.474], [2.855, 7.685, 23.069], [2.496, 0.744, 15.982], [9.272, 6.323, 17.393], [0.334, 0.701, 22.881], [1.4, 4.273, 19.037], [1.544, 2.397, 21.196], [4.326, 4.186, 24.468], [4.403, 1.694, 16.743], [0.667, 7.98, 17.097], [5.615, 2.44, 24.842], [6.259, 2.365, 17.143], [0.331, 4.189, 22.891], [9.575, 7.692, 24.463], [2.517, 6.005, 19.466], [2.82, 2.573, 19.461], [3.176, 2.434, 24.897], [9.926, 9.545, 17.483], [7.041, 4.225, 19.231], [0.367, 9.443, 24.825], [4.03, 7.342, 19.416], [1.743, 9.439, 23.358], [0.333, 7.687, 22.88], [2.859, 0.692, 23.072], [3.176, 9.436, 24.883], [9.475, 2.332, 20.284], [0.258, 0.707, 20.686], [5.632, 4.042, 20.774], [1.646, 6.128, 21.229], [8.425, 5.946, 24.896], [9.578, 0.692, 24.466], [5.586, 0.699, 22.883], [1.739, 2.439, 23.371], [1.134, 1.219, 18.918], [5.615, 9.44, 24.83], [8.993, 1.543, 17.27], [6.991, 5.941, 23.367], [0.473, 1.016, 16.992], [8.107, 4.192, 23.088], [3.754, 0.925, 18.564], [3.177, 5.941, 24.894], [5.627, 7.851, 20.716], [6.994, 9.443, 23.366], [1.392, 9.463, 21.24], [9.496, 6.003, 20.617], [5.697, 0.65, 20.753], [6.824, 2.42, 21.251], [4.324, 7.686, 24.457], [1.739, 5.936, 23.37], [8.428, 9.442, 24.894], [3.4, 7.156, 15.215], [0.366, 5.943, 24.842], [6.991, 2.442, 23.373], [4.539, 9.583, 20.185], [9.541, 9.5, 20.261], [6.753, 9.432, 21.354], [7.516, 7.955, 16.538], [6.385, 5.948, 21.182], [6.988, 0.492, 19.192], [2.055, 9.243, 17.712], [5.109, 10.248, 16.815], [8.427, 2.441, 24.901], [5.615, 5.94, 24.834], [0.367, 2.438, 24.845], [2.856, 4.188, 23.085], [9.209, 9.512, 14.173], [8.181, 9.427, 18.549], [3.294, 5.018, 14.899], [7.892, 8.159, 13.272], [9.893, 7.716, 15.37], [3.858, 4.558, 19.951], [3.962, 5.323, 11.235], [2.025, 6.358, 16.796], [7.633, 1.86, 15.696], [5.936, 8.274, 12.373], [10.076, 2.135, 11.137], [4.45, 2.516, 14.852], [2.085, 8.67, 15.062], [1.87, 4.314, 16.594], [7.047, 7.804, 19.25], [5.352, 0.029, 11.989], [9.077, 8.21, 11.426], [4.398, 7.796, 16.716], [3.738, 1.411, 12.204], [4.893, 8.048, 14.115], [3.062, 6.961, 12.086], [7.86, 2.353, 18.843], [0.621, 2.83, 16.294], [8.06, 6.002, 19.133], [0.049, 4.123, 20.736], [3.373, 3.249, 17.56], [3.911, 3.643, 12.615], [6.084, 8.982, 15.54], [7.504, 10.456, 14.948], [4.396, 2.257, 20.702]]}, "structure_after_r2SCAN": {"cell_angstrom": [10.5, 10.5, 30.0], "elements": "Si Si O O O O O Si O O Si O O O Si O O O Si O O Si Si O O O O Si O O O O Si O Si O Si O Si O O O O O Si O Si Si Si O O Si Si O O O O O O Si O O O O O Si O Si Si O Si O O O O Hf O Hf Hf Hf O O O O O O Hf Hf Hf O O O Hf Hf Hf O O O O O Hf O O O O Hf Hf O O Hf O Hf O O O Hf Hf O O O Hf Hf O O Hf O Hf Hf O Hf O Hf O O O O O O O O O O O O In In O O O O In O In In O O O In O O In O In O O In O In In O O In O O", "tags": "000111010100000011001001000110110001111011011111100000000101101100010110222122122112112112122112112122221111222212121212121111222122111111112222111111111111111111111111111111", "positions_angstrom": [[7.484, 8.54, 6.063], [7.099, 0.85, 6.051], [1.597, 6.34, 5.72], [7.204, 9.152, 10.751], [5.925, 6.427, 11.399], [7.849, 1.248, 11.216], [4.735, 9.194, 8.729], [1.919, 7.572, 11.116], [6.748, 2.186, 5.185], [8.11, 2.884, 13.94], [2.865, 2.581, 6.188], [6.34, 3.605, 7.295], [8.898, 7.745, 6.11], [1.711, 3.65, 5.751], [1.023, 4.974, 6.362], [5.766, 0.5, 6.951], [8.444, 6.611, 10.365], [7.803, 4.703, 12.1], [5.43, 6.338, 5.826], [4.28, 2.982, 5.548], [6.135, 4.708, 14.13], [6.027, 9.98, 8.202], [9.657, 0.68, 7.882], [1.042, 7.632, 18.633], [5.428, 6.012, 7.441], [2.886, 7.628, 7.677], [1.308, 4.886, 7.964], [7.304, 5.637, 10.878], [1.52, 6.304, 10.147], [9.919, 5.189, 6.17], [6.389, 0.561, 9.318], [8.67, 5.388, 14.549], [6.574, 5.019, 8.078], [10.076, 2.051, 8.676], [5.82, 3.424, 5.755], [1.752, 3.107, 9.99], [6.686, 0.206, 10.844], [0.609, 7.994, 11.898], [2.144, 10.354, 14.492], [6.456, 7.503, 5.397], [3.955, 1.821, 10.229], [10.083, 4.532, 9.737], [7.07, 8.876, 7.611], [2.736, 0.216, 13.073], [7.693, 4.402, 13.681], [6.683, 4.748, 9.663], [8.926, 6.63, 15.535], [4.655, 4.055, 13.98], [9.369, 0.784, 10.892], [3.097, 2.569, 7.787], [2.08, 8.963, 5.591], [1.762, 10.338, 6.422], [2.645, 7.499, 6.073], [8.332, 1.097, 7.071], [2.472, 10.2, 7.865], [7.482, 9.965, 5.251], [10.321, 6.966, 8.121], [2.561, 8.684, 10.089], [4.007, 6.961, 5.383], [0.49, 5.732, 9.06], [0.515, 0.063, 14.782], [2.395, 1.121, 5.667], [9.464, 10.401, 9.399], [3.949, 4.412, 9.403], [0.201, 0.15, 6.751], [9.241, 6.435, 7.0], [7.943, 5.784, 7.691], [0.171, 3.006, 9.835], [3.154, 8.936, 8.599], [9.73, 10.18, 12.009], [3.242, 2.962, 9.345], [5.884, 4.93, 5.099], [5.667, 4.568, 22.432], [5.67, 8.069, 22.425], [8.195, 1.075, 22.626], [0.245, 8.196, 20.354], [8.192, 8.073, 22.623], [4.411, 1.068, 24.009], [3.941, 9.497, 17.957], [9.661, 4.571, 24.021], [2.941, 8.065, 22.616], [2.697, 0.852, 15.674], [9.713, 6.254, 16.954], [0.42, 1.081, 22.428], [1.504, 4.529, 18.622], [1.663, 2.76, 20.789], [4.412, 4.566, 24.014], [4.574, 1.809, 16.433], [0.806, 8.132, 16.671], [5.701, 2.82, 24.389], [6.401, 2.582, 16.735], [0.416, 4.569, 22.438], [9.661, 8.072, 24.01], [2.633, 6.304, 18.968], [2.964, 2.898, 19.124], [3.261, 2.814, 24.444], [9.973, 9.55, 17.113], [7.154, 4.641, 18.754], [0.452, 9.823, 24.372], [4.136, 7.627, 19.085], [1.829, 9.819, 22.905], [0.419, 8.067, 22.427], [2.945, 1.072, 22.618], [3.262, 9.816, 24.43], [9.638, 2.727, 19.906], [0.394, 1.072, 20.311], [5.751, 4.447, 20.316], [1.712, 6.418, 20.765], [8.511, 6.326, 24.442], [9.664, 1.072, 24.012], [5.672, 1.079, 22.43], [1.825, 2.819, 22.918], [1.366, 1.459, 18.58], [5.7, 9.82, 24.376], [9.136, 1.516, 17.227], [7.077, 6.321, 22.914], [0.68, 1.045, 16.724], [8.192, 4.572, 22.635], [4.088, 1.202, 18.417], [3.262, 6.321, 24.44], [5.804, 8.211, 20.294], [7.08, 9.823, 22.913], [1.511, 9.817, 20.803], [9.523, 6.444, 20.063], [5.598, 1.004, 20.27], [6.916, 2.813, 20.753], [4.41, 8.066, 24.004], [1.824, 6.316, 22.917], [8.514, 9.822, 24.441], [3.58, 7.194, 14.967], [0.451, 6.323, 24.388], [7.077, 2.822, 22.92], [4.538, 9.816, 19.942], [9.662, 9.906, 19.902], [6.846, 9.83, 20.894], [7.534, 7.225, 16.138], [6.506, 6.319, 20.755], [6.978, 0.911, 18.83], [2.096, 9.566, 17.372], [5.246, 10.347, 16.581], [8.513, 2.821, 24.448], [5.7, 6.32, 24.381], [0.453, 2.818, 24.391], [2.941, 4.568, 22.632], [9.371, 9.483, 13.99], [8.331, 9.994, 18.271], [3.609, 5.096, 14.719], [8.053, 8.113, 13.124], [10.052, 7.708, 14.993], [4.004, 4.859, 19.368], [4.071, 5.439, 11.079], [2.214, 6.451, 16.585], [7.852, 1.755, 15.543], [6.123, 8.309, 12.305], [10.22, 2.132, 11.129], [4.606, 2.498, 14.469], [2.232, 8.7, 14.853], [1.828, 4.415, 16.337], [7.156, 8.258, 18.716], [5.546, 0.111, 12.0], [9.169, 8.246, 11.24], [4.472, 7.918, 16.536], [4.007, 1.565, 12.224], [5.108, 8.087, 14.031], [3.11, 6.977, 12.088], [7.959, 2.73, 18.613], [0.664, 2.846, 15.994], [8.151, 6.431, 18.429], [0.117, 4.579, 20.288], [3.414, 3.316, 17.129], [4.204, 3.826, 12.427], [6.301, 8.794, 15.631], [7.78, 10.232, 15.15], [4.461, 2.705, 20.452]]}, "run_times": ["melt and quench of 2 cells with the learned potential PET-MAD, 64 runs (174 atoms): 3,226 to 5,689 s each on 4 vCPUs (AMD EPYC, Intel Xeon).", "r²SCAN relaxation, 127 runs (174 atoms): 132 to 1,174 s each on 16 vCPUs (AMD EPYC, Intel Xeon).", "HSE06 single point, 4 runs (174 atoms): 539 to 1,012 s each on 16 vCPUs (AMD EPYC, Intel Xeon)."]}